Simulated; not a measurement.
{"formula": "TiPd12Ag3", "space_group": "P4/mmm", "property": "orbital make-up of the electronic states", "method": {"name": "r²SCAN, with Löwdin's projections of the states", "program": "our DFT code", "known_error": "In our tests on 61 crystals, our DFT code and VASP agreed within 0.05 eV on a centre and 1 point on a share nine times in ten, but another choice of orbitals often changes a share by 10 to 60% of itself, and typically moves a centre by 0.1 eV, or by 0.3 for an early metal's d and 0.7 for a metal's p."}, "notes": ["Our DFT code projects the states on free atoms' orbitals, made orthogonal by Löwdin's method, and our own script averages over energy, so counts and shares are approximate.", "A shell's centre is the mean energy of the middle 80% of its filled states, over all its element's atoms, and its marks are the means around their 10% and 90% points. Its count includes its share of the bonds, so a formally empty shell has one too.", "Energies are from the Fermi level, and states are counted down to −12 eV, or −17 for Ti 3d. A shell may have gaps between its marks, so its centre is a mean and needn't be a level. Weight in a distant band can pull a mark far out, and the centre too.", "Densities of states are of both spins, and are converged to about 5%, except beside narrow peaks and in dips. Those at the Fermi level are averaged over about 0.1 eV, so beside a steep edge they take in its tail.", "The rest of the states lies in shells that aren't named, such as most elements' outer s, or in no orbital, as between the atoms. Most metals' empty p shells aren't projected on, so their neighbours' counts and shares take in part of that weight."], "caution": "The crystal's structure or ground state is in some doubt; see the notes after the results.", "structure": {"cell": {"a": 3.941, "c": 15.743}, "sites": [["Ti", "1a", 0, 0, 0], ["Pd", "1c", 0.5, 0.5, 0], ["Pd", "1d", 0.5, 0.5, 0.5], ["Pd", "2h", 0.5, 0.5, 0.2467], ["Pd", "4i", 0, 0.5, 0.1186], ["Pd", "4i", 0, 0.5, 0.3742], ["Ag", "1b", 0, 0, 0.5], ["Ag", "2g", 0, 0, 0.2478]], "relaxed_in": "r²SCAN", "starting_structure": "a calculated one from the Alexandria database"}, "values": {"filled_shells": {"Ti 3d": {"electrons_per_atom": 2.6, "centre_eV": -2.61, "lower_mark_eV": -4.8, "upper_mark_eV": -0.6}, "Pd 4d": {"electrons_per_atom": 9.3, "centre_eV": -2.48, "lower_mark_eV": -4.7, "upper_mark_eV": -0.6}, "Ag 4d": {"electrons_per_atom": 9.8, "centre_eV": -4.27, "lower_mark_eV": -5.3, "upper_mark_eV": -1.9}}, "states_at_the_fermi_level_per_eV_per_atom": 0.98, "mean_states_per_eV_per_atom_in_ranges_from_the_fermi_level": {"−1.5 to 0 eV": 1.57, "−0.3 to 0 eV": 1.11, "0 to 0.3 eV": 0.65, "0 to 1.5 eV": 0.48}, "shares_at_the_fermi_level_percent": {"Pd 4d": 80, "Ti 3d": 5, "Ag 4d": 2, "the rest": 12}, "states_at_the_fermi_level_per_eV_per_atom_of_its_element": {"Ti 3d": 0.85, "Pd 4d": 1.05, "Ag 4d": 0.1}}, "ground_state": {"method": "r²SCAN", "program": "our DFT code", "energy_above_hull_meV_per_atom": 30, "magnetic_order": "ferromagnetic", "kind_of_order_is_decided_in_this_method": false}, "notes_on_the_results": {"notes": ["Within 1.5 eV of the Fermi level the density of states, per eV and atom and averaged over about 0.1 eV, is highest (2.14) at −0.75 eV. Within 1.5 eV of the Fermi level it is lowest (0.27) at +0.40 eV.", "The remaining notes are on the crystal's structure and ground state.", "DFT often gives a metal weak moments that the real one lacks, so this one's may not be real."]}, "run_times": {"this_property": ["Our DFT code, r²SCAN single point with density of states, 3 runs (16 atoms, 1,445-point k-mesh for the density of states, spin-polarised): from 89 s (243 k-points) to 5.0 min (784 k-points) on 16 vCPUs, summing to 8.4 min."]}}